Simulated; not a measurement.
{"material": "P4₂/mnm MoO₂(100) on C2/m Pt₃Si(110)", "family": "joints between two conductors", "design": {"substrate": "Pt3Si", "film": "MoO2 P4_2/mnm", "fit": 1}, "method": "One abrupt interface between two stoichiometric slabs in vacuum, at 0 K, with the film strained to the substrate. Indices are on the axes of each space group's standard setting. Each crystal was relaxed beforehand in r²SCAN+rVV10 in VASP. The learned potential PET-MAD ranked its faces and endings, and with D3 chose the arrangement, and but for magnetic metals and some other magnets set the film's thinning and inner displacements and each slab's far face, which DFT holds as they are. r²SCAN+rVV10 in our DFT code (PAW, 480 eV, dipole correction) relaxed up to 6 Å on each side of the interface, and the same atoms of each slab alone, for up to three pairs of endings. The values are those of the pair with the highest work of separation less the cost of its two cuts, which is the potential's less what the bare slabs gain in DFT.", "check_against_measurements": {"summary": "The works were compared with published values for 30 pairs. The 6 pairs of solid elements, whose values rest on estimated surface energies, were 0.27 J/m² off (root mean square), but the 24 of a metal on a carbide, nitride or boride, mostly measured as liquid drops and then raised by 28% (the median by which the solid metals' calculated surface energies exceed their liquids' measured surface tensions), were 1.3 J/m² too high on average, and their differences hardly beat predicting none (1.15 against 1.26 J/m²). The work functions of 41 faces, nearly all of elements, were 0.31 eV off, and 0.11 eV too low on average. Works between other compounds, and the distance, are unchecked. About a fifth of the library was added after this comparison: most of its magnets, ordered alloys and semimetals, every crystal of over 24 atoms, and those with Pr, Nd or a noble gas.", "properties": {"work of separation": {"bar": "missed, with an error in a change of 1.18 J/m², against a bar of 0.45 and 1.44 for predicting no change", "least_change_taken_as_resolved": "1.45 J/m²"}, "contact potential": {"bar": "missed, with an error in a change of 0.41 eV, against a bar of 0.30 and 0.82 for predicting no change", "least_change_taken_as_resolved": "0.45 eV"}}}, "warnings": ["MoO₂ is taken to have no magnetic order, and so has no spin here, whether or not r²SCAN would give it a moment.", "Nothing tests how far the two crystals would react in time, or whether this interface could be grown. Other faces, endings or oxygen contents can give very different values."], "substrate": {"formula": "Pt3Si", "space_group": "C2/m", "lattice_lengths_A": [7.682, 7.844, 5.382], "face": "(110)", "cells_in_the_ending": 1, "outer_planes_before_relaxing": "Pt₂Si, Pt at 0.5 Å, Pt at 2.1 Å, Pt₂Si at 2.6 Å", "on_the_relaxed_bare_face": "each element's outermost atom lies at a depth of 0.0 Å for Si and 0.0 Å for Pt", "bare_work_function_eV": 5.5}, "film": {"formula": "MoO2", "space_group": "P4_2/mnm", "lattice_lengths_A": [4.912, 4.912, 2.706], "face": "(100)", "cells_in_the_ending": 1, "outer_planes_before_relaxing": "O, Mo at 1.1 Å, O at 2.1 Å, O at 2.5 Å", "on_the_relaxed_bare_face": "each element's outermost atom lies at a depth of 0.0 Å for O and 1.3 Å for Mo", "note": "The lattice lengths are the unstrained crystal's, and the bare levels the strained film's.", "bare_work_function_eV": 6.27}, "fit": "2 cells of MoO₂(100) on 1 of Pt₃Si(110), with [001] along [001], in 26.0 Å² and 54 atoms; the film is strained by −0.2% and −2.1% in the plane and +1.1% along its normal", "values": {"work_of_separation_J_per_m2": 1.86, "shortest_distance_across_A": 1.65, "contact_potential_eV": 0.77}, "standard_errors": {"work_of_separation_J_per_m2": 0.06, "shortest_distance_across_A": 0.01}, "definitions": {"work_of_separation_J_per_m2": "The energy to part the interface into two relaxed slabs, with the film still strained.", "shortest_distance_across_A": "The shortest distance between an atom of the substrate and one of the film.", "contact_potential_eV": "The film's work function less the substrate's, on the bare faces that join.", "standard_errors": "Rough allowances for tied endings, a field in a slab, charge in r²SCAN's bands or a semimetal's gap on the k-mesh. They aren't statistical, and leave out the method's own error."}, "search": ["the learned potential PET-MAD, with D3's dispersion, relaxed 32 placings of 2 pairs of endings, and has a work of separation of 1.45 J/m² for this one", "Pt₃Si ends, before relaxing and in one cell of its face, in Pt₂Si, Pt at 0.5 Å, Pt at 2.1 Å, Pt₂Si at 2.6 Å", "MoO₂ ends, before relaxing and in one cell of its face, in O, Mo at 1.1 Å, O at 2.1 Å, O at 2.5 Å"], "other_endings": ["in the same DFT with Pt₃Si ending in Pt, Pt₂Si at 0.4 Å, Pt₂Si at 2.4 Å, Pt at 2.9 Å, which ranks 0.06 J/m² behind: contact potential +0.77 eV and work of separation 1.75 J/m², with a bare work function of 5.50 eV for Pt₃Si and O–Si nearest across (its joined cell's furthest atom, of O, moved 0.63 Å)", "another pair of endings ties with the first, in this ranking or in the potential's alone, so its values could have come first"], "bonding": "shortest distance across 1.65 Å (O–Si, the film's atom first); contacts within 1.17 times their covalent radii and 0.7 Å of both atoms' shortest: O–Si 3.9 per nm² at 1.65 Å, O–Pt 3.9 per nm² at 2.03 Å, Mo–Pt 7.7 per nm² at 2.61–2.84 Å", "structure": {"cell_A": [[5.382, 0.0, 0.0], [-2.621, 4.823, 0.0], [0.0, 0.0, 38.4]], "symbols": "Si Pt Pt Pt Pt Pt Pt Si Si Pt Pt Pt Pt Pt Pt Si Si Pt Pt Pt Pt Pt Pt Si O Mo O O Mo O O Mo O O Mo O O Mo O O Mo O O Mo O O Mo O O Mo O O Mo O", "substrate_atoms": 24, "positions_from_the_learned_potential_A": [[1.6, 2.65, 6.55], [-0.7, 2.63, 6.55], [2.68, 4.75, 6.71], [2.62, 0.52, 6.79], [2.88, 2.8, 8.67], [0.17, 3.5, 9.04], [0.92, 0.82, 9.14], [4.0, 0.71, 8.78], [-0.95, 4.21, 11.01], [2.09, 4.2, 11.03], [2.83, 1.53, 11.08], [0.14, 2.1, 11.49], [0.14, 4.44, 13.16], [0.06, 0.19, 13.57], [3.61, 2.34, 13.64], [1.29, 2.32, 13.57], [4.34, 0.95, 15.64], [2.0, 0.93, 15.52], [0.16, 3.07, 15.57], [2.89, 3.76, 16.12], [-0.29, 1.42, 17.91], [2.35, 1.65, 18.16], [0.82, 3.96, 17.98], [-1.5, 3.44, 18.28], [0.9, 0.86, 31.85], [4.93, 0.7, 30.5], [0.96, 4.38, 29.61], [-0.43, 2.04, 29.21], [0.93, 3.08, 28.04], [-0.41, 4.16, 27.01], [0.9, 1.73, 26.7], [4.93, 0.69, 25.59], [0.94, 4.42, 24.58], [-0.41, 1.95, 24.15], [0.79, 3.14, 23.12], [-0.45, 4.34, 22.14], [0.85, 1.91, 21.59], [4.99, 0.6, 20.71], [0.91, 4.34, 20.0], [3.59, 0.86, 31.85], [2.24, 0.7, 30.5], [-1.73, 4.38, 29.61], [2.27, 2.04, 29.21], [3.62, 3.08, 28.04], [2.28, 4.16, 27.01], [3.59, 1.73, 26.7], [2.24, 0.69, 25.59], [-1.71, 4.39, 24.58], [2.26, 2.05, 24.09], [-1.64, 3.1, 23.11], [2.33, 4.2, 22.2], [3.59, 1.78, 21.5], [2.05, 0.73, 20.56], [-1.75, 4.08, 19.8]], "relaxed_positions_A": [[1.6, 2.65, 6.55], [-0.7, 2.63, 6.55], [2.68, 4.75, 6.71], [2.62, 0.52, 6.79], [2.88, 2.8, 8.67], [0.17, 3.5, 9.04], [0.92, 0.82, 9.14], [4.0, 0.71, 8.78], [-0.95, 4.21, 11.01], [2.09, 4.2, 11.03], [2.83, 1.53, 11.08], [0.14, 2.1, 11.49], [0.14, 4.44, 13.16], [0.06, 0.18, 13.57], [3.61, 2.35, 13.65], [1.27, 2.33, 13.59], [4.34, 0.97, 15.62], [1.99, 0.95, 15.51], [0.13, 3.1, 15.61], [2.9, 3.78, 16.17], [-0.28, 1.36, 17.93], [2.36, 1.61, 18.15], [0.82, 3.9, 18.04], [-1.49, 3.39, 18.32], [0.89, 0.85, 31.83], [4.92, 0.7, 30.49], [0.95, 4.37, 29.6], [-0.44, 2.03, 29.2], [0.92, 3.08, 28.03], [-0.43, 4.15, 27.0], [0.89, 1.73, 26.68], [4.92, 0.68, 25.57], [0.93, 4.41, 24.57], [-0.42, 1.96, 24.15], [0.78, 3.14, 23.1], [-0.45, 4.36, 22.15], [0.84, 1.93, 21.56], [5.0, 0.62, 20.67], [0.92, 4.31, 20.03], [3.58, 0.85, 31.83], [2.23, 0.7, 30.49], [-1.74, 4.37, 29.6], [2.25, 2.03, 29.2], [3.61, 3.08, 28.03], [2.26, 4.15, 27.0], [3.58, 1.73, 26.68], [2.23, 0.68, 25.57], [-1.72, 4.39, 24.57], [2.25, 2.05, 24.09], [-1.66, 3.09, 23.08], [2.31, 4.2, 22.2], [3.6, 1.79, 21.53], [2.05, 0.73, 20.59], [-1.74, 4.03, 19.83]], "largest_force_eV_per_A": 0.065}, "run_times": ["structure search with the learned potential PET-MAD and D3 (54 atoms): 177 s on 16 vCPUs (AMD EPYC).", "r²SCAN+rVV10 relaxation of a slab in our DFT code, 5 runs (24 to 54 atoms): 27 to 217 s each on 16 vCPUs (AMD EPYC, Intel Xeon).", "r²SCAN+rVV10 single point of a slab in our DFT code, 5 runs (24 to 54 atoms): 48 to 151 s each on 16 vCPUs (AMD EPYC, Intel Xeon)."]}